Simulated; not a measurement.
{"formula": "NH4Be(NH3)F3·NH3", "space_group": "P2_12_12_1", "property": "effective masses", "method": {"name": "r²SCAN+rVV10 without spin–orbit coupling or phonons, as the bare bands' conductivity masses, averaged over each edge's carriers at 300 K", "program": "The DFT code and BoltzTraP2 26.3.1"}, "notes": ["A carrier's mass is the harmonic mean over directions.", "The distance to the next band is the least at one k-point, among the states within 0.1 eV of the edge.", "A density-of-states mass gives the effective density of states at 300 K, and can lie under the conductivity mass where a band isn't parabolic.", "Values are capped at 50 mₑ. A heavier mass is only rough, and the interpolation's noise can make it far too light.", "The remaining notes are on the crystal's structure and ground state.", "In a crystal of molecules, the gap in r²SCAN+rVV10 was typically 35 to 45% narrower than by G₀W₀ in our tests."], "caution": "Some of these results are doubtful; see the notes after them.", "structure": {"cell": {"a": 6.432, "b": 8.037, "c": 10.484}, "sites": [["Be", "4a", 0.0336, 0.1334, 0.1056], ["N", "4a", 0.0387, 0.349, 0.0816], ["N", "4a", 0.0565, 0.1886, 0.7462], ["N", "4a", 0.2772, 0.7685, 0.9128], ["H", "4a", 0.0055, 0.1502, 0.8345], ["H", "4a", 0.0728, 0.7247, 0.8119], ["H", "4a", 0.0291, 0.4188, 0.1629], ["H", "4a", 0.0745, 0.8878, 0.4799], ["H", "4a", 0.1003, 0.1877, 0.3613], ["H", "4a", 0.1313, 0.0898, 0.7029], ["H", "4a", 0.1615, 0.2843, 0.7569], ["H", "4a", 0.1773, 0.3852, 0.0423], ["H", "4a", 0.1714, 0.3323, 0.4625], ["H", "4a", 0.2349, 0.8587, 0.9755], ["F", "4a", 0.0494, 0.5526, 0.5186], ["F", "4a", 0.1081, 0.5934, 0.2803], ["F", "4a", 0.2417, 0.9271, 0.6273]], "relaxed_in": "r²SCAN+rVV10", "starting_structure": "a calculated one from the Materials Project"}, "values": {"electron_mass_mₑ": 0.57, "electron_masses_by_direction_mₑ": {"along a": 0.56, "along c": 0.56, "along b": 0.59}, "electron_density_of_states_mass_mₑ": 0.56, "effective_density_of_conduction_states_at_300_K_per_cm3": 1.1e+19, "conduction_bottom_at": "Γ", "distance_to_the_next_conduction_band_eV": 1.21, "hole_mass_mₑ": 17, "hole_masses_by_direction_mₑ": {"along a": 7.0, "along c": "over 50", "along b": "over 50"}, "hole_density_of_states_mass_mₑ": 15, "effective_density_of_valence_states_at_300_K_per_cm3": 1.4e+21, "valence_top_at": "Γ", "distance_to_the_next_valence_band_eV": 0.0}, "ground_state": {"method": "r²SCAN+rVV10", "program": "dft", "energy_above_hull_meV_per_atom": 2, "magnetic_order": "none"}, "notes_on_the_results": {"notes": ["Holes, whose edge lies at Γ: 6.96 mₑ along a, 57 along c and 91 along b, with a harmonic mean of 17.4. Their density-of-states mass, with all bands and valleys, is 14.8 mₑ. At the edge's own wavevector, the next band lies 0.04 eV lower. Among the states within 0.1 eV of the edge, that vertical distance falls to zero."], "on_the_method": {"known_error": "We have no test on crystals of molecules or on bands as narrow as its holes', whose masses depend strongly on the functional, and whose real carriers often hop as small polarons."}}, "run_times": {"this_property": ["r²SCAN+rVV10 single point with band energies, 5 runs (68 atoms, 24 k-points): from 17 s (bands at 26 k-points) to 2.6 min (bands at 320 k-points) on 16 vCPUs, summing to 4.7 min.", "BoltzTraP2, band interpolation and Boltzmann transport (68 atoms, 5 bands, 223 irreducible k-points): 4 s on 4 vCPUs (Intel Xeon).", "Together these used 75 vCPU-minutes."]}}